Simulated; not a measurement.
{"formula": "Ca2Pd5In", "space_group": "I4/mmm", "property": "Bader charges", "method": {"name": "r²SCAN, with Bader's analysis of the density", "program": "our DFT code", "known_error": "In our tests on over 100 crystals, our DFT code's and VASP's mean charges of an element differed by 0.01 e in the median, and by about 0.3 e at most, in perchlorates, where our DFT code's match a calculation with all the electrons."}, "notes": ["Sites are numbered by element in the order of the structure's list, and are given only where an element's atoms differ by 0.05 e or more.", "A Bader charge is not an oxidation state: in a salt it's usually smaller, and in an alloy it also counts how the atoms share the space.", "Our own script averages the atoms' charges, and gives any maximum of the density on a bond between two like atoms of a non-metal or metalloid to those atoms.", "Electrons between the atoms, as in an electride, count as an atom's unless the density has a maximum there."], "structure": {"cell": {"a": 6.126, "c": 7.579}, "sites": [["Ca", "4c", 0, 0.5, 0], ["Pd", "2a", 0, 0, 0], ["Pd", "8f", 0.25, 0.25, 0.25], ["In", "2b", 0, 0, 0.5]], "relaxed_in": "r²SCAN", "starting_structure": "a calculated one from the Alexandria database"}, "values": {"mean_charges_e": {"Ca": 1.32, "Pd": -0.58, "In": 0.26}, "charges_of_unlike_sites_e": {"Pd1": -0.41, "Pd2": -0.62}, "mean_basin_volumes_Å3": {"Ca": 11.6, "Pd": 20.1, "In": 18.7}}, "ground_state": {"method": "r²SCAN", "program": "our DFT code", "energy_above_hull_meV_per_atom": 62, "magnetic_order": "none"}, "run_times": {"this_property": ["Our DFT code, r²SCAN single point with Bader charges (8 atoms, 9×9×9 k-mesh): 18 s on 4 vCPUs (AMD EPYC)."]}}